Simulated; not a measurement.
{"formula": "VMoO2", "space_group": "Pc", "property": "a calculation that gave no result", "of": {"calculation": "a core-hole calculation", "settings": {"element": "Mo", "functional": "hse06"}}, "method": {"name": "a core-hole calculation in HSE06, for the crystal as relaxed in r²SCAN+U (U = 1 eV on V and 2.7 eV on Mo)", "program": "our DFT code"}, "notes": ["The remaining notes are on the crystal's structure and ground state.", "In r²SCAN+U, our DFT code puts Mo₂O₃, of which our lists have no measured sample, 0.2 eV per Mo below a mixture of Mo and MoO₂, with the metal at its fitted energy. VASP, whose U acts on other orbitals, puts it 0.1 eV above. So the energy of a reaction in which trivalent Mo changes its valence is unsure by a few tenths of an eV per Mo, which can bear on the energy above the hull.", "The gap in r²SCAN+U may be too narrow, but a U on Mo or W can also open a gap in a crystal that is really a metal.", "r²SCAN+U can choose the wrong magnetic order, or give one to a crystal that really has none.", "With a U, an order of the d orbitals can distort a crystal far more than it really does."], "caution": "The crystal's structure or ground state is in some doubt; see the notes after the results.", "structure": {"cell": {"a": 6.547, "b": 3.053, "c": 5.258, "beta": 106.36}, "sites": [["V", "2a", 0, 0.2474, 0], ["Mo", "2a", 0.4992, 0.2992, 0.5022], ["O", "2a", 0.162, 0.2367, 0.3845], ["O", "2a", 0.837, 0.2738, 0.6134]], "relaxed_in": "r²SCAN+U (U = 1 eV on V and 2.7 eV on Mo)", "starting_structure": "a calculated one from the Alexandria database"}, "ground_state": {"method": "r²SCAN+U", "program": "our DFT code", "energy_above_hull_meV_per_atom": 243, "magnetic_order": "antiferromagnetic"}, "notes_on_the_results": {"notes": ["The supercell needed more memory than a run is given here.", "The remaining notes are on the crystal's structure and ground state.", "The crystal's relaxation began in space group R-3m with 4 atoms in the primitive cell, and didn't keep that symmetry.", "The lowest calculated mixture of competing phases rests on the fitted energy of Mo, with which that metal's compounds are usually off by 0.1 eV for each of its atoms, and seldom by over 0.3. Alloys and other metal-rich compounds of Mo are left out in r²SCAN+U, and one of them might lower the mixture.", "A U works against bonds between atoms of Mo or W, and favours moments in their place: in our tests with r²SCAN, it removed the pairs of MoO₂'s measured structure, and took the real La₂Mo₂O₇ from 9 to 67 meV per atom above the hull. Here such atoms have moments and lie near enough to bond, so those moments, the structure and any gap may be false, and the crystal may seem more stable than it is."]}, "run_times": {"this_calculation": ["Our DFT code, HSE06 single point (16 atoms, 48 k-points, spin-polarised): 18 min on 16 vCPUs (AMD EPYC).", "Our DFT code, PBEsol+U DFPT permittivity and Born charges with their ground state, unfinished (16 atoms, 160 k-points, spin-polarised): 5.0 h on 16 vCPUs (AMD EPYC).", "Our DFT code, HSE06 ΔSCF core-level binding energy from a ground state and a core-hole run, out of memory (96 atoms, 8 k-points, spin-polarised): 51 s on 32 vCPUs (AMD EPYC).", "Together these used 85 vCPU-hours."]}}